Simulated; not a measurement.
{"formula": "RbY(TeO3)2", "space_group": "Pnma", "property": "the gap and the moments in a hybrid functional", "method": {"name": "a hybrid functional, starting from the crystal as relaxed in r²SCAN", "program": "dft", "settings": {"hybrid": "r2SCAN0"}, "run_in": "r²SCAN0", "as_run": ["The DFT code calculated the crystal as relaxed in r²SCAN, with no atom moved, in r²SCAN0, which has 25% exact exchange at every range, with the rest of exchange and correlation from r²SCAN."], "in_general": "Bands and any moments are made self-consistent in the hybrid from the ground state's magnetic order, with atoms held and without spin–orbit coupling. The less a crystal screens, the more exact exchange it needs. In our tests against 125 nonmagnetic solids' measured gaps, HSE06 was mostly nearer where PBE0 gave under 5 eV, which averaged 0.5 too wide. PBE0 was nearer above. Beyond 6.5 eV both fell short. The DFT code gives the levels and the moments, and our own scripts find the band edges among them."}, "notes": ["The DFT code calculated the crystal as relaxed in r²SCAN, with no atom moved, in r²SCAN0, which has 25% exact exchange at every range, with the rest of exchange and correlation from r²SCAN."], "structure": {"cell": {"a": 13.821, "b": 6.062, "c": 8.679}, "sites": [["Rb", "4c", 0.1338, 0.25, 0.0045], ["Y", "4c", 0.4073, 0.25, 0.7875], ["Te", "4c", 0.1954, 0.25, 0.506], ["Te", "4c", 0.4232, 0.25, 0.2165], ["O", "4c", 0.3273, 0.25, 0.5571], ["O", "4c", 0.4778, 0.25, 0.0203], ["O", "8d", 0.0081, 0.5143, 0.8003], ["O", "8d", 0.1985, 0.0131, 0.3691]], "relaxed_in": "r²SCAN", "starting_structure": "a measured one from the Crystallography Open Database"}, "values": {"band_gap_by_r²SCAN0_in_eV": 5.24}, "notes_on_the_results": {"notes": ["Band gap (r²SCAN0): 5.24 eV, direct, at Γ. r²SCAN's own gap is 3.50 eV, and direct."]}, "run_times": {"this_calculation": ["r²SCAN0 single point with band energies (40 atoms, 8 k-points, bands at 4 k-points): 33 s on 32 vCPUs (AMD EPYC)."]}}